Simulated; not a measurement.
{"formula": "AgV4S8", "space_group": "F-43m", "property": "plasma frequency and Fermi velocity", "method": {"name": "r²SCAN", "program": "The DFT code and BoltzTraP2 26.3.1", "known_error": "In our tests on 28 metals, its plasma frequencies missed the measured ones by 13% in the median and were mostly too high, most of all in the magnets Fe and FeSn, at 1.7 and 2.6 times the measured."}, "notes": ["BoltzTraP2 interpolated the bands from 45 irreducible k-points. The sums over the Fermi surface are at 300 K, without spin–orbit coupling. The plasma frequency is Drude's, unscreened. All electrons are taken to have one mean free path λ, which isn't calculated. Correlations that make electrons heavier are left out.", "These are the figures of the magnetic order that is given, and can change much with that order.", "The remaining notes are on the crystal's structure and ground state.", "Without a U, r²SCAN can turn an insulating sulfide or selenide with moments into a metal, as r²SCAN did GaV₄S₈ in our tests, though most such metals had no gap in HSE06 either.", "r²SCAN can give a metal moments that are too large, or that the real one lacks, and can choose the wrong order."], "structure": {"cell": {"a": 9.852}, "sites": [["Ag", "4a", 0, 0, 0], ["V", "16e", 0.388, 0.388, 0.388], ["S", "16e", 0.1404, 0.1404, 0.1404], ["S", "16e", 0.6246, 0.6246, 0.6246]], "relaxed_in": "r²SCAN", "starting_structure": "a calculated one from the Alexandria database"}, "values": {"plasma_frequency_eV": 1.46, "rms_fermi_velocity_1e5_m_per_s": 1.32, "resistivity_times_mean_free_path_1e-16_ohm_m2": 37.6, "spin_polarisation_of_current_percent": -4}, "ground_state": {"method": "r²SCAN", "program": "dft", "energy_above_hull_meV_per_atom": 32, "magnetic_order": "ferromagnetic"}, "notes_on_the_results": {"notes": ["The mean plasma frequency is 1.01 eV for the majority spin and 1.06 eV for the minority spin, which add in squares. In these sums the two spins have 0.77 and 0.09 states per eV and atom, with root-mean-square velocities of 0.97 and 2.91 × 10⁵ m/s. With one relaxation time, the current's spin polarisation is 4%, in favour of the minority spin.", "The remaining notes are on the crystal's structure and ground state.", "Another structure of this formula, one from Alexandria in space group C2/m, lies 20 meV per atom below the crystal.", "The ground state's Fermi level lies about 0.2 eV below a gap of about 0.3 eV, with 1 hole between them for every 13 atoms."]}, "run_times": {"this_property": ["r²SCAN single point with band energies, 3 runs (13 atoms, 8×8×8 k-mesh, spin-polarised): from 18 s (bands at 45 k-points) to 82 s (bands at 320 k-points) on 16 vCPUs (Intel Xeon), summing to 2.0 min.", "BoltzTraP2, band interpolation and Boltzmann transport, 2 runs (13 atoms, 9 bands): 3 s (20 irreducible k-points) and 3 s (45 irreducible k-points) on 4 vCPUs (AMD EPYC).", "Together these used 33 vCPU-minutes."]}}